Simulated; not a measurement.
{"formula": "W2CoNi6", "space_group": "C2/m", "property": "orbital make-up of the electronic states", "method": {"name": "r²SCAN, with Löwdin's projections of the states", "program": "our DFT code", "known_error": "In our tests on 61 crystals, our DFT code and VASP agreed within 0.05 eV on a centre and 1 point on a share nine times in ten, but another choice of orbitals often changes a share by 10 to 60% of itself, and typically moves a centre by 0.1 eV, or by 0.3 for an early metal's d and 0.7 for a metal's p."}, "notes": ["Our DFT code projects the states on free atoms' orbitals, made orthogonal by Löwdin's method, and our own script averages over energy, so counts and shares are approximate.", "A shell's centre is the mean energy of the middle 80% of its filled states, over all its element's atoms, and its marks are the means around their 10% and 90% points. Its count includes its share of the bonds, so a formally empty shell has one too.", "Energies are from the Fermi level, and states are counted down to −12 eV, or −17 for W 5d. A shell may have gaps between its marks, so its centre is a mean and needn't be a level. Weight in a distant band can pull a mark far out, and the centre too.", "Densities of states are of both spins, and are converged to about 5%, except beside narrow peaks and in dips. Those at the Fermi level are averaged over about 0.1 eV, so beside a steep edge they take in its tail.", "The rest of the states lies in shells that aren't named, such as most elements' outer s, or in no orbital, as between the atoms. Most metals' empty p shells aren't projected on, so their neighbours' counts and shares take in part of that weight.", "These states are calculated without spin–orbit coupling, which would split W 5d.", "The remaining notes are on the crystal's structure and ground state.", "r²SCAN puts the magnetic metals Cr, Fe and Co too low in energy beside many of their compounds, so one that has been made can seem unstable, most of all where that element is among its competing phases.", "r²SCAN can give a metal moments that are too large, or that the real one lacks, and can choose the wrong order."], "structure": {"cell": {"a": 10.824, "b": 3.551, "c": 5.723, "beta": 109.01}, "sites": [["W", "4i", 0.4397, 0, 0.6785], ["Co", "2a", 0, 0, 0], ["Ni", "4i", 0.1088, 0, 0.669], ["Ni", "4i", 0.223, 0, 0.3331], ["Ni", "4i", 0.3329, 0, 0.0009]], "relaxed_in": "r²SCAN", "starting_structure": "a calculated one from the Alexandria database"}, "values": {"filled_shells": {"W 5d": {"electrons_per_atom": 5.1, "centre_eV": -3.71, "lower_mark_eV": -5.7, "upper_mark_eV": -1.0}, "Co 3d": {"electrons_per_atom": 7.9, "centre_eV": -2.49, "lower_mark_eV": -4.8, "upper_mark_eV": -0.7}, "Ni 3d": {"electrons_per_atom": 8.8, "centre_eV": -2.31, "lower_mark_eV": -4.3, "upper_mark_eV": -0.8}}, "states_at_the_fermi_level_per_eV_per_atom": 0.76, "mean_states_per_eV_per_atom_in_ranges_from_the_fermi_level": {"−1.5 to 0 eV": 1.42, "−0.3 to 0 eV": 0.72, "0 to 0.3 eV": 0.98, "0 to 1.5 eV": 0.74}, "shares_at_the_fermi_level_percent": {"Ni 3d": 57, "W 5d": 24, "Co 3d": 10, "the rest": 9}, "states_at_the_fermi_level_per_eV_per_atom_of_its_element": {"W 5d": 0.83, "Co 3d": 0.69, "Ni 3d": 0.66}}, "ground_state": {"method": "r²SCAN", "program": "our DFT code", "energy_above_hull_meV_per_atom": 97, "magnetic_order": "antiferromagnetic"}, "notes_on_the_results": {"notes": ["Within 1.5 eV of the Fermi level the density of states, per eV and atom and averaged over about 0.1 eV, is highest (2.05) at −1.45 eV. Within 1.5 eV of the Fermi level it is lowest (0.48) at +1.05 eV."]}, "run_times": {"this_property": ["Our DFT code, r²SCAN single point with density of states (36 atoms, 140 k-points, 768-point k-mesh for the density of states, spin-polarised): 19 min on 16 vCPUs (AMD EPYC)."]}}